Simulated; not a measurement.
{"formula": "Sr2Ca(PO4)2", "space_group": "R-3m", "property": "refractive index and optical absorption", "method": {"name": "r²SCAN by independent particles, moved to HSE06's gap, without excitons, local fields, phonons or spin–orbit coupling", "program": "dft", "known_error": "In our tests on 54 crystals with direct gaps over 1.2 eV, it missed the refractive index measured below the gap by 3% on average, while Abbe numbers were about a quarter too high, and absorption near the edge was often only half the measured."}, "notes": ["The onsets share the error of HSE06's gap. In our tests on 19 crystals other than halides to which it gave over 6 eV, HSE06 missed the measured gap, mostly an edge of absorption, by 0.65 eV on average, and was usually too narrow.", "The remaining notes are on the crystal's structure and ground state.", "The gap in r²SCAN is typically 20 to 30% too narrow, by our tests."], "values": {"refractive_index_at_long_wavelengths": 1.71, "electronic_permittivity": 2.92, "refractive_index_at_589_nm": 1.72, "refractive_index_at_589_nm_by_polarisation": {"across c": 1.72, "along c": 1.73}, "birefringence_at_long_wavelengths": 0.01, "birefringence_at_589_nm": 0.01, "abbe_number": 72, "onset_of_direct_absorption_at_1_per_μm_eV": 7.79, "onset_above_band_gap_eV": 0.38, "onset_of_direct_absorption_at_10_per_μm_eV": 8.18, "direct_absorption_at_589_nm_per_μm": 0, "efficiency_of_an_ideal_solar_cell_0.5_μm_thick_by_direct_absorption_percent": 0.0}, "structure": {"cell": {"a": 5.348, "c": 19.52}, "sites": [["Sr", "6c", 0, 0, 0.2049], ["Ca", "3a", 0, 0, 0], ["P", "6c", 0, 0, 0.4037], ["O", "6c", 0, 0, 0.3258], ["O", "18h", 0.1576, 0.8424, 0.5696]], "relaxed_in": "r²SCAN", "starting_structure": "a calculated one, made by putting other elements into a structure from the Materials Project or the Crystallography Open Database and relaxing it with the learned potential PET-OMat"}, "ground_state": {"method": "r²SCAN", "program": "dft", "energy_above_hull_meV_per_atom": 14, "magnetic_order": "none"}, "notes_on_the_results": {"notes": ["Every transition is moved up by 1.04 eV, which makes the least direct gap 7.57 eV, as in HSE06. The band gap in HSE06 is 7.41 eV, and without phonons nothing is absorbed between the two.", "The transition across r²SCAN's least direct gap, at Γ, is forbidden or nearly so: its Kane energy 2|p|²/m is under 0.01 eV. The first transition at that point whose mean Kane energy is 1 eV or more lies 0.22 eV higher.", "Some polarisation reaches 1 per μm at 7.77 eV, and at 8.12 eV all of them do, a spread of 0.35 eV. By axis, it is first reached at 7.77 eV across c and 8.12 eV along c.", "Up to 15 eV, the mean ε₂, smoothed, has peaks of 2.9 at 8.8 eV, 3.8 at 10.2 eV, 3.8 at 11.0 eV and 3.3 at 12.9 eV."]}, "run_times": {"this_property": ["HSE06 single point with band energies (13 atoms, 36 k-points, bands at 3 k-points): 7 s on 16 vCPUs (AMD EPYC).", "r²SCAN single point with independent-particle optics, 2 runs (13 atoms, 128 k-points): 12 s (1 k-point for the optics, 43 empty bands) and 4.2 min (57 empty bands) on 4 vCPUs (AMD EPYC).", "Together these used 19 vCPU-minutes."]}}